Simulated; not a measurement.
{"material": "amorphous SiO₂/largely crystalline HfO₂ with an oxide layer of W, at 3.6×10¹⁴ cations/cm²", "family": "thinner and thicker dipole layers between amorphous silica and largely crystalline hafnia", "design": {"dopant": "W", "codopant": null, "share": 50, "cations": 4}, "added_cations_1e14_per_cm2": {"W": 3.63}, "method": "Learned potentials made this structure. NEP89 quenched the two films, and PET-MAD relaxed them, and then, with every mass set to 25 u, melted the middle of the stack at 5000 K, held it at 3200 K for 4.5 ps, cooled it to 1400 K in 9 ps and then to 100 K, and relaxed it. r²SCAN at 500 eV (PAW, Γ point, dipole correction) then relaxed it for up to 12 steps, towards 0.12 eV/Å. Atoms tagged 0 stayed where the potentials put them, and those tagged 2 moved as one body. The undoped stacks' and crystalline oxides' values were calculated beforehand in the DFT code, with the same PAW files. A threshold shift is the vacuum step of a blank, which is the same stack with a layer of HfO₂, less this stack's. The blank's layer has as many cations as this one. What HSE06 adds to the blank is taken from a blank with eight. No cell was tested for whether bonds still join the silica to the hafnia.", "check_against_measurements": "At this dose the method failed its check. With La, Al and Y, mean shifts from the blank were 0.165 V off, where predicting no shift gives 0.166, though the three came out in the measured order. From the stack with no layer, which wasn't the check's zero, they were 0.05 V off. The measured values were interpolated or scaled from other doses, and the other elements and quantities are unchecked at this one. No measured shift was compared for W.", "limits": "There is no silicon channel, gate metal or fixed charge, and the layer was put at the interface by hand. The potentials have no explicit long-range electrostatics. PET-MAD's energies favour large dipoles more than r²SCAN's do, so it probably exaggerates differences between layers. The slab's free faces can set its gap. The melt's height is fixed by an assumed volume for each oxide, which the added thickness mostly repeats.", "note": "This is one small glass. Its step scatters from glass to glass by 0.6 to 1.2 V, depending on the layer, so only the mean of many is a prediction. A state's shares are as the DFT code divides it among the atoms, and another division would give other shares.", "zero_of_the_shifts": "The blank only adds HfO₂ to HfO₂, which should shift nothing, yet its vacuum step lies 0.21 ± 0.05 V from that of the stack with no layer, for an unknown cause. So the zero of these shifts is unsure by about that much, and those from the blank were mostly more negative than the measured ones. This layer's mean shift is negative from the blank and positive from the stack with no layer, so the calculation doesn't show which way it moves a threshold.", "threshold_shift_of_all_cells_V": {"mean": -0.189, "standard_error": 0.075, "cells": 126, "mean_from_the_stack_with_no_layer": 0.023}, "r2SCAN": {"vacuum_step_hafnia_less_silica_eV": -0.823, "slab_gap_eV": 2.579, "highest_filled_state_shares": {"Si": 0.0, "O": 0.95, "Hf": 0.05, "W": 0.0}, "lowest_empty_state_shares": {"Si": 0.01, "O": 0.41, "Hf": 0.05, "W": 0.53}, "threshold_shift_V": -0.409, "largest_force_left_eV_per_angstrom": 0.083, "dopants": {"W": {"effective_coordination_number": 4.52, "oxygen_bond_angstrom": 1.838, "share_of_its_oxygens_on_Si": 0.26, "share_of_its_oxygens_on_Hf": 0.74}}, "Si_O_Si_bridges": 44, "oxygens_on_one_Si": 8, "O_O_bonds": 0}, "structure_from_the_learned_potentials": {"cell_angstrom": [10.5, 10.5, 29.0], "elements": "Si Si O O Si O Si O Si Si O O O O O O Si O O Si O O Si O O O O O Si O O O O Si O O Si Si O O Si O Si Si O O Si Si O O O O O O Si O O O O O O O Si O O Si O Si Si O O Si O O O Hf Hf O Hf Hf O Hf Hf O O O O O O Hf O O O O O O O O O Hf Hf O O O Hf Hf O O O Hf O O O O Hf O Hf O O Hf Hf O Hf Hf Hf Hf O O O O O Hf O Hf O O O O O Hf O O O Hf O W O O O O O W O O O W O O W O", "tags": "1010111100011110001000011011000000011001111000111010100111000110000100011122122211121221221112212221211211121222212111221211212111222211212111221111111111111111", "positions_angstrom": [[0.042, 4.939, 11.355], [3.743, 7.962, 6.387], [9.68, 7.341, 13.169], [6.683, 7.696, 8.282], [9.163, 5.863, 13.597], [1.338, 8.018, 9.58], [6.462, 8.471, 11.437], [2.713, 5.618, 9.467], [7.82, 4.75, 7.44], [2.595, 2.684, 7.717], [5.491, 1.182, 6.554], [2.256, 0.677, 12.617], [3.848, 5.744, 12.287], [4.407, 5.044, 17.218], [6.212, 9.657, 10.371], [7.615, 5.301, 8.959], [2.109, 6.927, 8.697], [10.08, 1.79, 8.553], [6.457, 6.997, 10.687], [6.416, 6.373, 9.167], [4.412, 10.348, 8.516], [3.906, 3.559, 8.036], [4.159, 0.345, 6.979], [7.702, 8.877, 12.414], [5.191, 6.327, 14.698], [9.396, 4.462, 7.277], [3.756, 2.867, 12.546], [4.448, 0.897, 11.012], [6.806, 7.455, 6.671], [1.114, 6.364, 7.565], [6.284, 1.548, 9.05], [2.072, 2.208, 9.153], [2.573, 7.153, 5.535], [4.028, 4.717, 9.157], [5.128, 5.672, 8.504], [0.202, 3.625, 10.421], [10.247, 7.684, 9.668], [6.64, 1.864, 7.485], [7.368, 5.939, 6.415], [1.205, 4.971, 12.525], [0.644, 0.638, 12.452], [9.176, 4.921, 12.263], [9.313, 8.65, 12.324], [9.496, 8.738, 6.743], [3.752, 9.564, 6.087], [1.523, 3.654, 7.043], [3.774, 1.235, 12.452], [0.553, 2.194, 9.775], [4.676, 4.124, 10.517], [0.493, 5.216, 5.347], [7.668, 5.948, 14.152], [6.892, 3.44, 7.208], [10.481, 1.581, 13.615], [9.544, 8.254, 8.304], [1.056, 6.641, 5.973], [10.316, 6.148, 10.247], [9.479, 8.566, 10.735], [0.342, 1.091, 10.938], [3.296, 7.754, 7.952], [2.926, 1.389, 6.826], [8.011, 1.134, 7.087], [10.371, 9.764, 12.793], [4.537, 4.229, 12.122], [10.473, 7.84, 5.79], [5.292, 7.533, 6.055], [9.605, 1.288, 7.059], [10.063, 10.273, 6.677], [5.342, 0.381, 9.75], [0.107, 3.94, 6.339], [7.954, 8.522, 6.2], [10.096, 2.412, 5.951], [6.292, 5.171, 14.365], [5.821, 2.341, 20.113], [0.887, 4.126, 18.224], [1.806, 4.075, 21.836], [8.526, 0.574, 23.217], [0.567, 9.813, 17.897], [4.525, 7.58, 21.642], [3.279, 0.576, 23.227], [5.94, 2.326, 22.117], [3.1, 7.595, 18.032], [3.911, 6.86, 16.254], [4.659, 4.121, 19.507], [9.777, 4.078, 21.631], [0.104, 1.398, 17.491], [9.776, 0.577, 21.635], [4.575, 2.329, 23.593], [5.416, 9.338, 19.716], [4.525, 0.58, 21.639], [0.693, 5.826, 22.117], [5.476, 1.795, 15.732], [2.583, 8.208, 12.178], [2.077, 5.73, 16.45], [9.774, 7.577, 21.632], [1.806, 7.578, 21.837], [4.364, 10.448, 17.102], [9.824, 2.329, 23.591], [7.384, 9.327, 23.641], [7.383, 5.822, 23.646], [7.005, 9.129, 17.988], [5.94, 9.326, 22.119], [7.662, 7.753, 19.251], [3.192, 5.621, 19.594], [2.133, 2.326, 23.652], [1.52, 4.917, 14.572], [1.755, 2.182, 18.454], [0.339, 9.315, 19.932], [2.134, 9.327, 23.652], [3.111, 2.526, 16.895], [3.278, 7.576, 23.229], [7.055, 0.576, 21.826], [4.525, 4.084, 21.642], [1.805, 0.576, 21.839], [5.556, 7.653, 17.529], [0.692, 2.326, 22.121], [8.36, 3.365, 18.383], [9.59, 7.814, 19.525], [5.768, 5.775, 19.956], [9.824, 9.322, 23.592], [8.529, 7.573, 23.218], [9.859, 3.922, 19.514], [7.382, 2.324, 23.64], [4.766, 0.842, 19.356], [4.641, 7.366, 19.374], [0.692, 9.325, 22.12], [1.628, 6.08, 18.329], [7.056, 4.076, 21.827], [0.408, 7.674, 17.916], [4.114, 8.723, 14.979], [0.465, 2.376, 20.033], [7.052, 7.574, 21.833], [3.278, 4.076, 23.228], [9.824, 5.824, 23.588], [8.528, 4.074, 23.216], [3.403, 2.447, 19.57], [5.25, 8.314, 12.515], [4.575, 5.827, 23.603], [8.663, 1.783, 15.754], [2.132, 5.827, 23.648], [7.236, 2.293, 17.191], [6.619, 9.713, 15.814], [9.018, 9.462, 17.946], [4.577, 9.329, 23.598], [5.938, 5.824, 22.125], [0.018, 5.91, 19.846], [3.737, 7.392, 13.1], [0.636, 10.377, 15.698], [3.564, 4.092, 14.8], [0.964, 3.039, 15.479], [5.894, 4.378, 12.98], [6.668, 0.664, 18.239], [4.998, 10.32, 15.457], [2.242, 0.233, 18.571], [2.618, 6.785, 14.464], [5.514, 3.073, 17.901], [4.483, 3.425, 16.189], [10.134, 5.369, 14.78], [4.578, 0.544, 13.708], [10.445, 1.545, 15.508], [6.362, 4.095, 15.593]]}, "structure_after_r2SCAN": {"cell_angstrom": [10.5, 10.5, 29.0], "elements": "Si Si O O Si O Si O Si Si O O O O O O Si O O Si O O Si O O O O O Si O O O O Si O O Si Si O O Si O Si Si O O Si Si O O O O O O Si O O O O O O O Si O O Si O Si Si O O Si O O O Hf Hf O Hf Hf O Hf Hf O O O O O O Hf O O O O O O O O O Hf Hf O O O Hf Hf O O O Hf O O O O Hf O Hf O O Hf Hf O Hf Hf Hf Hf O O O O O Hf O Hf O O O O O Hf O O O Hf O W O O O O O W O O O W O O W O", "tags": "1010111100011110001000011011000000011001111000111010100111000110000100011122122211121221221112212221211211121222212111221211212111222211212111221111111111111111", "positions_angstrom": [[-0.168, 4.949, 11.29], [3.743, 7.962, 6.387], [9.505, 7.334, 13.113], [6.683, 7.696, 8.282], [8.86, 5.89, 13.487], [1.311, 7.972, 9.605], [6.373, 8.484, 11.445], [2.705, 5.608, 9.449], [7.82, 4.75, 7.44], [2.595, 2.684, 7.717], [5.491, 1.182, 6.554], [2.104, 0.744, 12.634], [3.649, 5.812, 12.195], [3.989, 5.189, 17.084], [6.093, 9.698, 10.421], [7.615, 5.301, 8.959], [2.109, 6.927, 8.697], [10.08, 1.79, 8.553], [6.43, 7.021, 10.678], [6.416, 6.373, 9.167], [4.412, 10.348, 8.516], [3.906, 3.559, 8.036], [4.159, 0.345, 6.979], [7.622, 8.944, 12.377], [4.884, 6.427, 14.655], [9.396, 4.462, 7.277], [3.495, 2.944, 12.443], [4.293, 1.01, 10.891], [6.806, 7.455, 6.671], [1.114, 6.364, 7.565], [6.284, 1.548, 9.05], [2.072, 2.208, 9.153], [2.573, 7.153, 5.535], [4.028, 4.717, 9.157], [5.128, 5.672, 8.504], [0.12, 3.613, 10.414], [10.211, 7.683, 9.665], [6.64, 1.864, 7.485], [7.368, 5.939, 6.415], [0.953, 5.077, 12.469], [0.497, 0.666, 12.417], [8.926, 4.951, 12.147], [9.22, 8.678, 12.297], [9.496, 8.738, 6.743], [3.752, 9.564, 6.087], [1.523, 3.654, 7.043], [3.588, 1.324, 12.313], [0.541, 2.2, 9.766], [4.656, 4.148, 10.527], [0.493, 5.216, 5.347], [7.357, 6.061, 14.015], [6.892, 3.44, 7.208], [10.199, 1.657, 13.442], [9.544, 8.254, 8.304], [1.056, 6.641, 5.973], [10.174, 6.135, 10.169], [9.45, 8.583, 10.721], [0.297, 1.059, 10.876], [3.296, 7.754, 7.952], [2.926, 1.389, 6.826], [8.011, 1.134, 7.087], [10.296, 9.764, 12.789], [4.33, 4.296, 12.101], [10.473, 7.84, 5.79], [5.292, 7.533, 6.055], [9.605, 1.288, 7.059], [10.063, 10.273, 6.677], [5.29, 0.426, 9.747], [0.107, 3.94, 6.339], [7.954, 8.522, 6.2], [10.096, 2.412, 5.951], [6.005, 5.286, 14.364], [5.334, 2.74, 19.924], [0.361, 4.435, 18.033], [1.218, 4.448, 21.633], [7.937, 0.946, 23.014], [0.083, 10.095, 17.717], [3.936, 7.952, 21.439], [2.691, 0.949, 23.024], [5.352, 2.698, 21.914], [2.605, 7.891, 17.814], [3.525, 7.039, 16.142], [4.163, 4.459, 19.275], [9.188, 4.451, 21.428], [-0.424, 1.668, 17.303], [9.187, 0.95, 21.432], [3.987, 2.702, 23.39], [4.913, 9.715, 19.493], [3.936, 0.952, 21.436], [0.104, 6.199, 21.914], [4.963, 2.022, 15.445], [2.542, 8.361, 11.983], [1.663, 5.963, 16.308], [9.186, 7.95, 21.429], [1.217, 7.951, 21.634], [3.969, 10.688, 16.869], [9.235, 2.701, 23.388], [6.795, 9.7, 23.438], [6.794, 6.194, 23.443], [6.512, 9.44, 17.838], [5.352, 9.699, 21.916], [7.136, 8.05, 19.088], [2.679, 5.953, 19.383], [1.544, 2.699, 23.45], [1.166, 5.083, 14.49], [1.21, 2.475, 18.315], [-0.18, 9.649, 19.741], [1.545, 9.699, 23.449], [2.579, 2.712, 16.694], [2.689, 7.949, 23.026], [6.466, 0.948, 21.623], [3.937, 4.456, 21.439], [1.216, 0.949, 21.636], [5.06, 7.922, 17.374], [0.104, 2.698, 21.918], [7.839, 3.746, 18.164], [9.061, 8.147, 19.32], [5.219, 6.139, 19.754], [9.236, 9.695, 23.389], [7.94, 7.945, 23.015], [9.327, 4.286, 19.317], [6.793, 2.696, 23.437], [4.356, 1.256, 19.061], [4.101, 7.732, 19.212], [0.103, 9.698, 21.917], [1.116, 6.391, 18.15], [6.467, 4.449, 21.624], [-0.092, 7.975, 17.716], [3.801, 8.855, 14.794], [-0.114, 2.714, 19.83], [6.463, 7.947, 21.63], [2.689, 4.448, 23.025], [9.235, 6.196, 23.386], [7.94, 4.446, 23.013], [2.889, 2.81, 19.332], [5.184, 8.258, 12.526], [3.986, 6.2, 23.4], [8.205, 2.047, 15.5], [1.543, 6.199, 23.445], [6.822, 2.658, 16.94], [6.274, 9.913, 15.657], [8.518, 9.735, 17.8], [3.988, 9.701, 23.395], [5.349, 6.196, 21.922], [-0.487, 6.25, 19.659], [3.558, 7.477, 13.004], [0.152, 10.564, 15.567], [3.156, 4.278, 14.623], [0.575, 3.181, 15.301], [5.625, 4.391, 13.046], [6.264, 0.996, 18.018], [4.65, 10.458, 15.254], [1.74, 0.546, 18.36], [2.332, 6.937, 14.292], [4.928, 3.108, 17.729], [3.987, 3.527, 16.033], [9.74, 5.358, 14.713], [4.482, 0.598, 13.471], [9.994, 1.744, 15.329], [6.064, 4.256, 15.637]]}, "run_times": ["melt and quench of 2 cells with the learned potential PET-MAD, 64 runs (160 atoms): 2,167 to 4,503 s each on 4 vCPUs (AMD EPYC, Intel Xeon).", "r²SCAN relaxation, 128 runs (160 atoms): 120 to 863 s each on 16 vCPUs (AMD EPYC, Intel Xeon).", "HSE06 single point, 4 runs (160 atoms): 440 to 1,287 s each on 16 vCPUs (AMD EPYC, Intel Xeon)."]}